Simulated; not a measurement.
{"formula": "Ba6AgN2", "space_group": "C2/m", "property": "relaxed structure and formation energy", "method": {"name": "r²SCAN+rVV10", "program": "dft"}, "notes": ["A learned potential took the relaxation's first steps, and DFT finished it. No distortion of lower symmetry was looked for, except any that an order of spins or orbitals brings, so the crystal may be unstable against one.", "The hull is built from a list of measured and predicted phases of these elements, in the same method. Most of those were relaxed by a learned potential and then loosely by DFT, which in a few left the potential's cell as it was.", "In our tests the cohesive energies of 22 transition metals missed by 0.4 eV per atom on average, and a compound carries its elements' errors in proportion.", "The states at the Fermi level are averaged over about 0.1 eV.", "A label such as Ba1 counts that element's sites, in the structure's order.", "The formation energy is relative to bcc Ba, fcc Ag and N₂ molecules.", "Our list of phases has no other structure of this formula, so none was compared."], "caution": "Some of these results are doubtful; see the notes after them.", "values": {"formation_energy_eV_per_atom": -0.405, "energy_above_hull_meV_per_atom": 75, "cohesive_energy_eV_per_atom": 3.31, "band_gap_eV": 0.0, "states_at_fermi_level_per_eV_per_atom": 0.4, "unenhanced_sommerfeld_coefficient_mJ_per_K2_per_mol_of_atoms": 0.94, "density_g_per_cm3": 4.25, "volume_Å3_per_atom": 41.67, "magnetic_order": "ferromagnetic", "kind_of_order_is_decided_in_this_method": false, "net_moment_μB_per_formula_unit": 0.28, "dimensions_of_bonding": 3, "is_polar": false, "nearest_neighbours_Å": {"Ba–N": 2.49, "Ba–Ag": 3.37}, "neighbours": {"Ba1": "1 N at 2.52 Å and 1 Ag at 3.37 Å (N–Ba–Ag 141°)", "Ba2": "3 N (1 at 2.73 and 2 at 2.77 Å) [BaN₃, with angles of 102 and 147°]", "Ba3": "1 N at 2.49 Å and 2 Ag at 3.42 Å", "Ag": "6 Ba (2 at 3.37 and 4 at 3.42 Å) [octahedron, angles 78 to 102°]", "N": "5 Ba at 2.49 to 2.77 Å [NBa₅ square pyramid]"}, "shortest_distances_of_other_pairs_Å": {"Ba–Ba": 3.48}, "lowest_mixture_of_other_formulas": [{"formula": "Ba3N", "space_group": "P6_3/mcm", "share_of_atoms": 0.444, "formation_energy_eV_per_atom": -0.48, "structure_is_from": "the Materials Project"}, {"formula": "Ba2N", "space_group": "R-3m", "share_of_atoms": 0.333, "formation_energy_eV_per_atom": -0.637, "structure_is_from": "the Materials Project"}, {"formula": "BaAg", "space_group": "Pnma", "share_of_atoms": 0.222, "formation_energy_eV_per_atom": -0.242, "structure_is_from": "the Materials Project"}], "energy_above_that_mixture_meV_per_atom": 75}, "structure": {"cell": {"a": 14.727, "b": 5.312, "c": 10.129, "beta": 108.83}, "sites": [["Ba", "4i", 0.0701, 0, 0.7144], ["Ba", "4i", 0.3004, 0, 0.437], ["Ba", "4i", 0.3515, 0, 0.8735], ["Ag", "2a", 0, 0, 0], ["N", "4i", 0.2196, 0, 0.6451]], "relaxed_in": "r²SCAN+rVV10", "before_relaxation": {"source": "a calculated one from the Alexandria database", "space_group": "C2/m", "cell": {"a": 15.3, "b": 5.213, "c": 10.467, "beta": 108.28}, "sites": [["Ba", "4i", 0.0754, 0, 0.7218], ["Ba", "4i", 0.3127, 0, 0.4527], ["Ba", "4i", 0.3492, 0, 0.8699], ["Ag", "2a", 0, 0, 0], ["N", "4i", 0.2208, 0, 0.6459]]}}, "notes_on_the_results": {"notes": ["Through their 1 N, Ba1 and Ba3 each share corners with 4 Ba (Ba–N–Ba 94 to 148°). Through its 3 N, Ba2 shares edges with 2 Ba, and corners with 8 Ba (Ba–N–Ba 94 to 148°). That count leaves out Ag.", "The magnetic order is undecided, since no order with opposed spins was tried. DFT often gives a metal weak moments that the real one lacks, so this one's may not be real."], "on_the_method": {"known_error": "On compounds with a large volume per atom in our tests, it missed measured formation enthalpies by 0.06 eV per atom and volumes by 1.7% on average. Its competing phases and elements may have used any of our builds. Put on one zero, their energies agreed within 0.13 meV per atom in nine of ten, but about one magnetic run in fifty ended in another state."}}, "run_times": {"relaxation_and_ground_state": ["The learned potential PET-MAD, first guess at the structure, which DFT may not use (9 atoms): 10 s on 4 vCPUs (AMD EPYC).", "r²SCAN+rVV10 single point, 2 runs (9 atoms): 12 s (108 k-points, light settings) and 44 s (30 k-points, spin-polarised) on 4 vCPUs (AMD EPYC).", "r²SCAN+rVV10 single point, 2 runs (9 atoms, 108 k-points, spin-polarised, light settings): 19 to 26 s each on 16 vCPUs.", "r²SCAN+rVV10 relaxation, 4 runs (9 atoms): from 16 s (240 k-points, 2 steps) to 57 s (120 k-points, spin-polarised, 8 steps) on 16 vCPUs (AMD EPYC), summing to 2.4 min.", "r²SCAN+rVV10 single point with band energies (9 atoms, 240 k-points, bands at 218 k-points, spin-polarised): 58 s on 16 vCPUs (Intel Xeon).", "Together these used 70 vCPU-minutes."]}}